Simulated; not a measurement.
{"material": "amorphous Ge₄₀Ga₂₆Se₃₄", "nominal_atomic_percent": {"Ga": 26.0, "Ge": 40.0, "Se": 34.0}, "how_its_cells_were_made": "A learned potential (a NEP) cooled 6 melts of about 100 atoms (starting temperature 1200 K) at 0.7 K/ps, under 0.3 GPa, and another, PET-MAD, annealed them. VASP, in r²SCAN+rVV10 without spin, then relaxed each glass's atoms and volume at 0 K. The melts were cooled under a load, which was chosen to bring six trial glasses near their measured densities. So fast a quench leaves more disorder than a real glass has, and the composition may really crystallise or unmix.", "cell": "Number 4 of 6. One cell's values scatter about the glass's.", "atoms_in_the_cell": {"Ga": 26, "Ge": 40, "Se": 34}, "structure": {"method": "A learned potential's quench, last relaxed in r²SCAN+rVV10 by our DFT code.", "cubic_cell_side_angstrom": 13.467, "positions_angstrom": {"Ga": [[3.38, 13.37, 6.17], [1.05, 2.91, 5.3], [1.85, 2.1, 0.19], [2.8, 7.91, 9.57], [0.27, 11.38, 5.22], [9.61, 9.42, 2.05], [6.63, 4.51, 9.31], [6.46, 2.69, 6.24], [3.76, 5.82, 3.27], [5.38, 4.12, 0.18], [3.33, 4.4, 10.82], [7.29, 11.63, 4.27], [9.23, 5.74, 6.97], [0.36, 4.43, 2.74], [8.38, 8.34, 8.77], [5.38, 12.61, 7.39], [10.23, 2.2, 6.32], [0.64, 9.92, 12.11], [0.93, 10.43, 3.12], [0.28, 4.86, 10.74], [4.13, 12.18, 11.52], [5.64, 6.78, 6.48], [11.32, 11.03, 8.15], [1.32, 13.24, 8.36], [4.4, 9.47, 5.2], [11.74, 7.88, 4.87]], "Ge": [[0.61, 0.68, 12.07], [9.3, 6.24, 13.42], [9.36, 0.75, 8.17], [5.24, 2.13, 4.14], [10.69, 5.93, 2.03], [4.15, 9.03, 1.18], [2.44, 0.2, 10.49], [7.7, 1.16, 11.66], [9.64, 12.22, 4.57], [12.09, 1.93, 11.25], [10.36, 8.49, 13.41], [9.47, 3.99, 12.13], [7.36, 12.69, 1.18], [4.0, 2.07, 10.77], [10.63, 12.31, 12.25], [12.8, 8.08, 13.15], [9.75, 10.1, 11.75], [13.13, 11.84, 1.69], [10.5, 9.29, 9.58], [10.87, 11.39, 2.57], [13.02, 12.05, 12.7], [3.13, 0.82, 3.92], [6.45, 12.55, 12.39], [12.97, 0.49, 2.87], [6.32, 2.15, 9.94], [11.39, 3.85, 3.12], [1.35, 2.06, 2.73], [4.81, 8.01, 11.0], [6.91, 0.95, 7.92], [7.34, 10.33, 11.85], [12.46, 7.74, 9.18], [10.83, 1.58, 2.23], [3.36, 10.34, 3.14], [6.41, 9.42, 9.8], [9.98, 0.69, 10.71], [12.07, 3.59, 5.5], [6.21, 0.06, 3.18], [9.79, 13.05, 1.06], [13.14, 6.54, 1.57], [6.05, 8.59, 13.16]], "Se": [[3.06, 6.88, 1.18], [4.18, 1.6, 13.19], [5.2, 4.58, 7.3], [2.22, 1.89, 7.22], [2.03, 11.43, 6.89], [7.84, 2.66, 0.11], [5.42, 5.66, 11.08], [11.63, 3.24, 13.24], [2.97, 10.33, 12.86], [12.6, 3.31, 9.37], [3.65, 8.03, 7.11], [12.37, 9.66, 6.39], [9.29, 1.1, 4.25], [7.25, 10.34, 2.14], [6.3, 10.61, 6.2], [12.14, 6.51, 11.38], [12.74, 0.13, 5.25], [11.68, 5.9, 6.47], [9.4, 12.04, 7.06], [12.52, 12.94, 8.92], [5.42, 7.41, 4.16], [3.99, 12.57, 2.32], [0.88, 9.39, 9.73], [5.52, 4.15, 2.89], [7.95, 7.75, 6.46], [4.68, 11.06, 9.26], [8.72, 5.79, 9.35], [2.01, 5.59, 9.14], [1.84, 5.28, 4.68], [8.52, 3.93, 5.62], [1.7, 4.45, 12.68], [0.2, 8.06, 3.42], [9.68, 7.5, 3.64], [7.1, 6.75, 0.86]]}}, "density": {"method": "The volume that VASP's r²SCAN+rVV10 gave after the learned potential's quench.", "known_error": "It was about 4% under the measured density in 32 chalcogenide glasses and films.", "g_per_cm3": 5.03}, "thermal_conductivity": {"method": "Calculated by the harmonic theory of Allen and Feldman, in r²SCAN+rVV10 without spin, by our plane-wave PAW DFT code. That relaxed the cell's atoms again at its volume, to 0.003 eV/Å, and found its force constants by perturbation theory, at 420 eV and Γ. They were interpolated to 4×4×4 wavevectors, with the long-ranged forces of the Born charges. A mode's diffusivity sums its couplings to the others by the heat flux, and we gave that sum's delta function a Gaussian's standard deviation of 0.53 meV, which is four spacings of the lower half of the modes. The modes have Bose–Einstein statistics, and the structure is frozen at every temperature. Anharmonicity, the long free paths of sound waves, any electrons' heat and a film's interfaces are left out.", "known_error": "It usually reads low, and it failed its check on changes. For about 35 chalcogenide glasses and films at room temperature, it gave a median of about 0.75 of the measured value, and 0.6 to 1.15 for eight in ten. Most bulk selenides read about 0.7, as did Ge₂Sb₂Te₅, the best-measured film, while one laboratory's films and two Te-rich glasses mostly read high. It followed the changes among bulk Ge–Ga–Se glasses, but among like tellurides it did worse than assuming none. Other temperatures are unchecked, and many such glasses soften or crystallise below 600 K.", "at_300_k_w_per_m_k": 0.294, "along_x_y_and_z_at_300_k_w_per_m_k": [0.29, 0.329, 0.263], "by_temperature_w_per_m_k": {"100 K": 0.244, "150 K": 0.272, "200 K": 0.284, "250 K": 0.291, "300 K": 0.294, "400 K": 0.298, "500 K": 0.3, "600 K": 0.301}}, "dielectric_response": {"method": "Perturbation theory in r²SCAN+rVV10 by our DFT code, on one shifted k-point, with the ions' part from the harmonic modes at Γ. One soft mode can dominate that part in a cell.", "known_error": "These weren't checked against measurements, and defect levels in a quenched cell's gap can inflate them. In 99 chalcogenide cells the electronic constant was a median 6% above that of a method in VASP, and the static one 9%. In this cell, the program warned that the k-points may be too few for this response.", "electronic_dielectric_constant": 13.8, "static_dielectric_constant": 19.5, "mean_born_charges_e": {"Ga": 2.35, "Ge": 0.43, "Se": -2.31}}, "run_times": ["r²SCAN+rVV10 relaxation, perturbation theory with a field and Allen–Feldman sums in our DFT code (100 atoms): 2,502 s on 16 vCPUs (AMD EPYC)."]}